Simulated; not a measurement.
{"formula": "CsTaBr6", "space_group": "F-43m", "property": "band gap", "method": {"name": "HSE06, without phonons or spin–orbit coupling, but for the values that name the coupling", "program": "dft", "known_error": "We have no test on such crystals, and in our tests on other compounds of early transition metals HSE06 was usually wider than the measured gap, mostly an edge of absorption, by 0.4 to 1.0 eV."}, "notes": ["The change that spin–orbit coupling makes to the gap is from HSE06 made self-consistent with it."], "caution": "The crystal's structure or ground state is in some doubt; see the notes after the results.", "structure": {"cell": {"a": 10.579}, "sites": [["Cs", "4a", 0, 0, 0], ["Ta", "4c", 0.25, 0.25, 0.25], ["Br", "24g", 0.0117, 0.25, 0.25]], "relaxed_in": "r²SCAN+rVV10", "starting_structure": "a calculated one, made by putting other elements into a structure from the Materials Project or the Crystallography Open Database and relaxing it with the learned potential PET-OMat"}, "values": {"band_gap_eV": 2.86, "gap_type": "indirect, but nearly direct", "valence_top_at": "Γ", "conduction_bottom_at": "X", "least_direct_gap_eV": 2.87, "least_direct_gap_at": "X", "band_gap_with_spin_orbit_eV": 2.73, "gap_type_with_spin_orbit": "direct, or nearly so", "least_direct_gap_with_spin_orbit_eV": 2.73}, "ground_state": {"method": "r²SCAN+rVV10", "program": "dft", "energy_above_hull_meV_per_atom": 31, "band_gap_eV": 2.15, "band_gap_with_spin_orbit_eV": 2.02, "magnetic_order": "none"}, "notes_on_the_results": {"notes": ["The remaining notes are on the crystal's structure and ground state.", "The crystal lies 31 meV per atom above another structure of this formula, one built by analogy with a form of CsTaI₆, in space group C2/c."]}, "run_times": {"this_property": ["HSE06 single point with band energies (8 atoms, 3×3×3 k-mesh, bands at 3 k-points): 12 s on 16 vCPUs (AMD EPYC).", "HSE06 single point (8 atoms, 16 k-points): 12 s on 16 vCPUs (Intel Xeon).", "HSE06+SOC single point (8 atoms, 16 k-points): 25 s on 16 vCPUs (Intel Xeon).", "Together these used 13 vCPU-minutes."]}}